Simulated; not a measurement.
{"material": "amorphous InGaZnO₄", "defect": "holes trapped by the film itself, singly and as a closed-shell pair", "method": "These results are calculated by density functional theory, in the hybrid HSE06 unless a key names another functional. The film is modelled by 6 periodic cells, with no surface, which were chosen from 8 for a low energy and a wide gap. First the learned potential PET-MAD-S 1.6 quenched them from the melt at about 60 K/ps, with springs to keep hot anions from pairing. r²SCAN then aged each by keeping whichever of over 100 local disturbances lowered it, and r²SCAN+rVV10 relaxed it to zero stress. Plain r²SCAN then relaxed its atoms once more. Each site is one cell, with the deepest trap that was found in it at each charge. A pair can lie elsewhere than a single carrier, or switch several bonds, so U needn't be one trap's. Our plane-wave PAW DFT code relaxed each charge at fixed volume and spin, first in r²SCAN (500 eV) from distorted starts and from the neighbouring charges' structures, and then in HSE06 (450 eV) from the best of those, at the k-point (¼, ¼, ¼), with Γ too for the band edges. Spin–orbit coupling and zero-point motion are left out. Charged cells have Kumagai and Oba's correction, and vertical levels that of Gake et al., both in our own code, with the film's dielectric constants from perturbation theory in r²SCAN, at Γ in one to three of its cells.", "known_error": "In our tests, mostly on vacancies, H and main-group guests in oxides and nitrides, a site's thermodynamic level in HSE06 moved by 0.05 eV in VASP at the same structures (root mean square), by 0.2 in a cell four times as large, and by 0.2 with 60% more starts, which moved a mean of six sites by 0.1. Most hardly moved, and a few by 1 eV or more. Those starts moved HSE06's vertical levels by 0.4 eV, and formation energies in both HSE06 and r²SCAN by 0.2, apart from two sites in Si₃N₄. Where we compared them, HSE06's gaps of such cells lay from about 1.5 eV under measured ones (SiO₂ and AlN) to about 1 over (Nb₂O₅), so whether a level near an edge is in a real film's gap isn't settled.", "check_against_measurements": "In HSE06, eleven vertical levels in amorphous oxides were 0.9 eV from measured absorption, photoemission and detrapping energies (root mean square), which misses our bar of 0.6, though an absorption also has the attraction that these leave out. The error in a change was 1.2 eV, against 2.1 for predicting none. HSE06's thermodynamic levels in two silicate glasses failed against redox potentials in melts: under 80% of pairs were in order, and changes were worse than predicting none. A melt compensates each charge and these cells don't, and the errors follow the defect's charge, by about 1 eV for each unit.", "definitions": "A level is the Fermi level at which two relaxed charges are equal in energy, whatever barrier lies between them. A vertical level keeps the atoms of its first charge, and has no attraction between electron and hole. Each method's edges are its own highest filled and lowest empty levels of the same cell with nothing added. They can be tail states, and they and the film's own traps can lie on the miscoordinated atoms that a fast quench leaves. U is the level at which a charge gains an electron less that at which it loses one. A carrier counts as spread if under about half of it lies in a sphere of 15 atoms' volume. So small a cell can't hold a shallow, hydrogen-like state. A state with no unpaired electron is spin-restricted. Each method has its own state of each charge, which is the lowest that it found, except that one with a spread carrier has to be 0.7 eV lower to count. Charges that weren't tried can be lower, as the film itself can trap further carriers. A bond is any contact within 0.45 Å of the covalent radii's sum that no third atom bridges at over 80°. An atom's spin or share is that in its Voronoi cell.", "charges_tried": ["+2", "+1", "0"], "site": "4 of 6", "the_host_cells_atoms_by_number_of_bonds_in_r2scan": {"Ga": {"4": 9, "5": 5, "6": 1}, "In": {"5": 5, "6": 10}, "O": {"3": 24, "4": 36}, "Zn": {"4": 11, "5": 4}}, "structure_before_relaxing_made_from_the_r2scan_host": {"lattice_angstrom": [[10.903, -0.011, -0.027], [-0.012, 10.698, -0.102], [-0.027, -0.1, 10.955]], "positions_angstrom": {"Ga1": [5.69, 5.49, 4.15], "Ga2": [9.83, 1.01, 4.79], "Ga3": [9.52, 4.23, 11.1], "Ga4": [4.11, -0.54, 3.29], "Ga5": [3.78, 9.61, 0.17], "Ga6": [2.34, 6.7, 9.95], "Ga7": [9.78, 8.36, 5.24], "Ga8": [8.16, 7.44, -0.08], "Ga9": [10.02, 4.22, 5.88], "Ga10": [1.46, 1.82, 6.13], "Ga11": [1.55, 4.39, 7.52], "Ga12": [-0.01, 6.71, 0.47], "Ga13": [7.14, 2.9, 5.71], "Ga14": [5.01, 8.21, 5.47], "Ga15": [5.27, 1.11, 8.09], "In16": [8.59, 1.51, 8.51], "In17": [2.72, 9.09, 8.07], "In18": [6.26, 4.55, 12.26], "In19": [7.21, 10.22, 10.59], "In20": [3.75, 6.66, 1.92], "In21": [1.58, 0.93, 1.96], "In22": [7.14, 10.53, 5.3], "In23": [9.68, 1.56, 0.81], "In24": [7.26, 4.57, 8.95], "In25": [11.16, 9.44, 10.3], "In26": [0.88, 8.36, 2.6], "In27": [9.12, 5.59, 3.28], "In28": [4.13, 5.8, 7.1], "In29": [4.2, 4.17, -1.23], "In30": [3.87, 2.98, 3.33], "O31": [9.85, 7.59, 10.16], "O32": [3.21, 2.49, 10.66], "O33": [10.76, 5.06, 7.33], "O34": [8.02, 0.63, 1.49], "O35": [9.54, 3.87, 1.92], "O36": [7.96, 1.67, 4.49], "O37": [6.08, 3.6, 10.45], "O38": [9.01, 0.54, 6.68], "O39": [3.69, 0.23, 8.37], "O40": [5.23, 7.38, 3.78], "O41": [9.3, 10.7, 9.89], "O42": [10.69, 9.85, 1.39], "O43": [1.63, 2.57, 7.81], "O44": [3.7, 7.79, 6.78], "O45": [4.45, 4.93, 2.85], "O46": [3.91, 9.66, 4.97], "O47": [2.21, 10.51, 0.02], "O48": [7.72, 8.63, 1.25], "O49": [5.56, 3.63, 4.93], "O50": [2.52, 4.99, 6.0], "O51": [9.61, 8.48, 7.1], "O52": [2.04, 9.99, 3.12], "O53": [8.32, 4.37, 5.25], "O54": [5.74, 2.71, 2.07], "O55": [2.07, 6.73, 3.03], "O56": [0.3, 5.04, -0.19], "O57": [-0.04, 4.95, 4.36], "O58": [3.71, 8.11, 9.82], "O59": [3.05, 5.4, 11.16], "O60": [10.59, 1.43, 3.07], "O61": [8.25, 6.23, 7.98], "O62": [0.65, 8.06, 4.85], "O63": [8.11, 5.48, 10.88], "O64": [6.79, 0.59, 8.94], "O65": [1.24, 7.59, 8.7], "O66": [5.65, 6.68, 0.85], "O67": [0.68, 2.01, 0.3], "O68": [3.73, 1.06, 2.41], "O69": [1.96, 3.17, 2.44], "O70": [5.79, 6.15, 5.9], "O71": [6.55, 8.85, 6.33], "O72": [7.79, 3.18, 7.49], "O73": [5.41, 5.67, 8.77], "O74": [10.7, 2.55, 5.58], "O75": [2.7, 5.26, 8.66], "O76": [1.02, 10.36, 8.58], "O77": [4.71, 2.93, 8.02], "O78": [8.9, 2.84, 10.13], "O79": [7.13, 5.43, 2.98], "O80": [0.73, 0.15, 5.84], "O81": [7.06, 8.27, 9.62], "O82": [9.15, 9.87, 4.26], "O83": [2.93, 2.13, 5.09], "O84": [6.08, 10.27, 3.39], "O85": [8.66, 7.05, 4.75], "O86": [10.09, 7.01, 2.05], "O87": [5.94, 1.32, 6.31], "O88": [4.17, 8.82, 1.79], "O89": [1.47, 7.77, 0.44], "O90": [5.23, 10.69, 0.02], "Zn91": [7.69, 8.19, 7.76], "Zn92": [10.29, 6.86, 8.16], "Zn93": [1.55, 6.1, 4.72], "Zn94": [0.2, 3.35, 3.21], "Zn95": [1.78, 3.77, 0.58], "Zn96": [10.51, 10.23, 7.29], "Zn97": [5.43, 7.18, 9.97], "Zn98": [4.33, 2.7, 6.2], "Zn99": [8.96, 9.74, 2.29], "Zn100": [1.98, 9.57, 5.04], "Zn101": [7.74, 6.07, 6.13], "Zn102": [6.83, 1.35, 2.84], "Zn103": [2.18, 1.23, 9.48], "Zn104": [4.72, 1.74, 0.7], "Zn105": [6.16, 8.3, 2.34]}}, "gap_in_hse06_ev": 2.78, "gap_in_r2scan_ev": 1.63, "levels": [{"charges": "+2/+1", "above_valence_edge_in_hse06_ev": 1.16, "below_conduction_edge_in_hse06_ev": 1.63, "above_valence_edge_in_r2scan_ev": 0.06}, {"charges": "+1/0", "above_valence_edge_in_hse06_ev": 0.62, "below_conduction_edge_in_hse06_ev": 2.16, "above_valence_edge_in_r2scan_ev": -0.12}, {"charges": "+2/0", "above_valence_edge_in_hse06_ev": 0.89, "below_conduction_edge_in_hse06_ev": 1.9, "above_valence_edge_in_r2scan_ev": -0.03}], "vertical_levels": [{"from_charge": "+1", "to_charge": "0", "above_valence_edge_in_hse06_ev": 2.09, "below_conduction_edge_in_hse06_ev": 0.7}], "u_by_charge_in_hse06_ev": {"+1": -0.53}, "states_in_hse06": [{"charge": "+2", "unpaired_electrons": 0, "carriers": "bound", "lowest_of_the_charges_tried_at_fermi_levels": "below 0.89 eV", "correction_included_in_hse06_ev": 0.51, "new_bonds_between_anions": ["O54–O68 at 1.47 Å"], "trapped_pairs": [{"what": "two holes, in a new bond", "mainly_on": [{"atom": "O54", "bonds": "O at 1.47, Zn at 1.98, Zn at 2.04, In at 2.25 Å"}, {"atom": "O68", "bonds": "O at 1.47, Ga at 1.91, In at 2.30 Å"}]}], "other_minima": [{"uncorrected_energy_over_this_in_hse06_ev": 0.43, "unpaired_electrons": 0}], "unpaired_electrons_tried_in_either_method": [0], "starts": {"HSE06": 2, "r²SCAN": 16}, "largest_force_ev_per_angstrom": 0.015, "relaxed_positions_of_atoms_that_moved_over_0.15_angstrom": {"In18": [6.31, 4.79, 12.17], "In21": [1.42, 0.92, 1.92], "In23": [9.53, 1.72, 0.86], "In30": [3.61, 3.19, 3.53], "O37": [5.9, 3.42, 10.76], "O44": [3.82, 7.75, 6.9], "O45": [4.56, 4.83, 2.73], "O52": [2.13, 10.12, 3.08], "O54": [5.08, 1.97, 2.34], "O67": [0.53, 2.05, 0.32], "O68": [3.94, 1.1, 2.64], "O73": [5.48, 5.57, 8.87], "O78": [8.76, 3.03, 10.02], "O79": [7.16, 5.26, 2.99], "O84": [6.09, 10.09, 3.5], "Zn102": [6.77, 1.14, 2.95], "Zn104": [4.87, 1.87, 0.31]}}, {"charge": "+1", "unpaired_electrons": 1, "carriers": "bound", "correction_included_in_hse06_ev": 0.12, "atoms_with_most_spin": [{"atom": "O69", "spin": 0.86, "bonds": "Zn at 2.01, Zn at 2.01, In at 2.27 Å"}], "other_minima": [{"uncorrected_energy_over_this_in_hse06_ev": 0.13, "unpaired_electrons": 1}, {"uncorrected_energy_over_this_in_hse06_ev": 0.34, "unpaired_electrons": 1}, {"uncorrected_energy_over_this_in_hse06_ev": 0.53, "unpaired_electrons": 1}], "unpaired_electrons_tried_in_either_method": [1], "starts": {"HSE06": 6, "r²SCAN": 9}, "largest_force_ev_per_angstrom": 0.03, "relaxed_positions_of_atoms_that_moved_over_0.15_angstrom": {"In21": [1.46, 0.67, 2.03], "In23": [9.72, 1.47, 0.61], "O52": [2.08, 9.81, 3.12], "O60": [10.73, 1.39, 3.27], "O67": [0.7, 2.18, 0.78], "O68": [3.57, 1.1, 2.46], "O69": [1.98, 3.59, 2.49], "O74": [10.66, 2.51, 5.75], "Zn94": [0.09, 3.3, 3.09], "Zn103": [2.34, 1.23, 9.33]}}, {"charge": "0", "unpaired_electrons": 0, "lowest_of_the_charges_tried_at_fermi_levels": "above 0.89 eV", "unpaired_electrons_tried_in_either_method": [0], "starts": {"HSE06": 2, "r²SCAN": 3}, "largest_force_ev_per_angstrom": 0.006}]}